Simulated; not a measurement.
{"material": "amorphous H₃₂N₃₁Si₃₀B₇ at 2.419 g/cm³", "nominal_atomic_percent": {"B": 7.0, "H": 32.0, "N": 31.0, "Si": 30.0}, "how_its_cells_were_made": "Learned potentials (NEPs) cooled 6 melts of about 128 atoms (starting temperature 3500 to 3800 K) at 7.8 to 33 K/ps, at the stated density. Of several coolings of each, the amorphous one of lowest energy was annealed by the learned potential PET-MAD. The amorphous ones were 1 from NEP89 and 5 from the NEP fitted to PBEsol. VASP, in r²SCAN+rVV10 without spin, then relaxed each glass's atoms at 0 K. Springs hindered gas molecules from forming while it was hot. The density is an input. So fast a quench leaves far more dangling bonds than a real film has, and the composition may really crystallise or unmix.", "cell": "Number 3 of 6. One cell's values scatter about the glass's.", "atoms_in_the_cell": {"B": 9, "H": 41, "N": 40, "Si": 39}, "structure": {"method": "A learned potential's quench, last relaxed in r²SCAN+rVV10 by our DFT code.", "cubic_cell_side_angstrom": 10.719, "positions_angstrom": {"B": [[7.83, 3.87, 8.16], [0.26, 0.41, 4.12], [1.75, 8.1, 8.64], [4.54, 0.57, 10.08], [10.27, 8.82, 8.31], [8.83, 5.11, 9.93], [5.02, 5.39, 6.34], [5.41, 4.75, 3.73], [2.03, 3.03, 2.19]], "H": [[6.63, 1.02, 3.87], [0.9, 6.19, 10.23], [7.75, 3.17, 1.11], [2.97, 3.29, 3.87], [0.45, 0.13, 2.98], [9.84, 1.98, 2.44], [5.61, 7.79, 0.95], [1.22, 8.48, 3.96], [9.34, 7.48, 0.65], [8.1, 8.04, 5.93], [8.71, 4.71, 8.66], [2.17, 1.89, 2.51], [10.49, 4.39, 0.62], [1.38, 7.03, 8.25], [4.9, 2.16, 4.63], [0.75, 3.97, 9.97], [1.57, 8.16, 1.07], [9.94, 1.93, 9.03], [2.28, 0.09, 3.97], [3.65, 9.14, 0.8], [1.8, 4.48, 5.33], [8.64, 1.69, 0.33], [9.86, 10.59, 10.14], [0.87, 0.03, 0.97], [6.04, 6.7, 2.92], [8.66, 6.5, 7.16], [8.84, 4.06, 10.5], [8.6, 10.69, 2.02], [0.19, 5.92, 6.43], [8.33, 2.82, 8.44], [0.46, 6.29, 4.52], [1.97, 4.72, 7.59], [4.06, 5.37, 7.06], [4.09, 3.59, 8.29], [0.45, 8.07, 6.2], [2.87, 5.63, 8.81], [2.68, 2.94, 9.15], [9.61, 7.67, 4.55], [2.14, 9.37, 5.9], [4.23, 0.46, 3.23], [2.24, 6.79, 6.26]], "N": [[5.81, 8.42, 4.61], [10.33, 10.21, 4.99], [6.06, 10.17, 1.84], [4.93, 4.59, 5.15], [5.2, 6.58, 9.36], [7.72, 6.09, 10.2], [7.61, 0.54, 8.89], [8.03, 8.22, 2.7], [0.92, 9.2, 8.43], [7.98, 4.14, 6.67], [0.94, 3.79, 2.67], [9.39, 5.66, 2.5], [8.7, 1.48, 6.43], [0.72, 0.85, 7.16], [4.37, 10.66, 5.59], [4.81, 8.55, 7.25], [4.27, 5.13, 2.89], [0.52, 1.77, 4.63], [6.13, 6.21, 6.75], [9.77, 7.65, 9.01], [5.18, 10.07, 9.61], [3.18, 6.24, 0.55], [7.75, 9.12, 0.04], [6.7, 4.34, 3.16], [5.36, 2.25, 1.95], [6.94, 10.19, 6.47], [9.25, 3.64, 4.35], [2.95, 2.34, 6.26], [2.95, 3.45, 1.01], [6.52, 4.08, 8.81], [5.51, 4.54, 0.55], [3.03, 8.21, 9.23], [5.62, 1.77, 7.28], [7.84, 6.19, 4.65], [7.19, 8.33, 8.48], [9.43, 9.66, 7.5], [3.23, 0.11, 8.03], [3.43, 0.67, 0.37], [5.04, 1.93, 9.96], [0.05, 3.4, 6.72]], "Si": [[6.46, 3.55, 1.66], [9.16, 3.13, 6.03], [8.31, 4.89, 3.62], [3.52, 6.63, 9.65], [6.24, 5.33, 9.93], [0.03, 8.53, 4.86], [3.16, 6.37, 3.47], [3.03, 9.85, 4.81], [8.33, 7.68, 9.99], [9.59, 7.45, 2.28], [5.52, 9.46, 5.93], [7.2, 0.98, 7.23], [9.95, 0.24, 6.51], [4.02, 4.95, 1.23], [1.72, 0.7, 10.68], [1.54, 0.08, 8.43], [7.67, 9.58, 1.71], [6.86, 9.83, 9.5], [5.8, 7.34, 7.96], [3.89, 3.16, 5.01], [7.98, 8.97, 7.04], [7.72, 5.78, 6.29], [1.18, 2.19, 6.2], [6.97, 7.43, 3.79], [4.2, 2.17, 0.72], [4.04, 9.39, 8.52], [0.16, 5.13, 1.8], [4.29, 8.3, 3.69], [5.35, 2.89, 8.59], [1.81, 6.8, 1.59], [5.6, 0.79, 2.83], [0.52, 4.89, 7.45], [4.05, 1.08, 6.81], [10.46, 6.05, 9.31], [4.86, 8.9, 1.57], [1.76, 5.94, 5.15], [10.48, 2.8, 3.49], [1.78, 2.99, 10.32], [9.03, 1.05, 9.78]]}}, "density": {"method": "It's an input.", "g_per_cm3": 2.42}, "pressure": {"method": "The static pressure at that density, in r²SCAN+rVV10 by our DFT code.", "known_error": "It was within 1.5 GPa of VASP's in 19 films. It depends on the quench, and isn't a prediction of a deposited film's stress.", "gpa": 6.3}, "thermal_conductivity": {"method": "Calculated by the harmonic theory of Allen and Feldman, in r²SCAN+rVV10 without spin, by our plane-wave PAW DFT code. That relaxed the cell's atoms again at its volume, to 0.003 eV/Å, and found its force constants by perturbation theory, at 500 eV and the k-point (¼, ¼, ¼). They were interpolated to 4×4×4 wavevectors, with the long-ranged forces of the Born charges. A mode's diffusivity sums its couplings to the others by the heat flux, and we gave that sum's delta function a Gaussian's standard deviation of 1.8 meV, which is four spacings of the lower half of the modes. The modes have Bose–Einstein statistics, and the structure is frozen at every temperature. Anharmonicity, the long free paths of sound waves, any electrons' heat and a film's interfaces are left out.", "known_error": "It failed its check, and can read far too low. For 17 films of silicon nitride, silicon and carbon at room temperature, it gave a median 0.7 of the measured value, and 0.4 to 1.0 for eight in ten. It told them apart no better than one constant does. Hydrogenated silicon came out at a third of the measured value, and a bulk diamond-like carbon at under a tenth. Three carbon films read 0.8 to 1.5 at room temperature, and 0.4 to 0.9 at 100 K.", "cautions": ["Some of these results are doubtful; see the notes after them."], "at_300_k_w_per_m_k": 0.935, "along_x_y_and_z_at_300_k_w_per_m_k": [0.965, 1.02, 0.823], "by_temperature_w_per_m_k": {"100 K": 0.383, "150 K": 0.584, "200 K": 0.734, "250 K": 0.848, "300 K": 0.935, "400 K": 1.06, "500 K": 1.13, "600 K": 1.18}, "notes_on_the_results": {"cautions": ["In this cell, halving or doubling the Gaussian changes the value at 100 K by 10%."]}}, "dielectric_response": {"method": "Perturbation theory in r²SCAN+rVV10 by our DFT code, on a shifted 2×2×2 mesh, with the ions' part from the harmonic modes at Γ. One soft mode can dominate that part in a cell.", "known_error": "These weren't checked against measurements, and defect levels in a quenched cell's gap can inflate them. In 16 cells the electronic constant was a median 7% above that of a method in VASP, and the static one 11%.", "electronic_dielectric_constant": 4.44, "static_dielectric_constant": 7.96, "mean_born_charges_e": {"B": 1.79, "H": -0.47, "N": -2.5, "Si": 2.65}}, "run_times": ["r²SCAN+rVV10 relaxation, perturbation theory with a field and Allen–Feldman sums in our DFT code (129 atoms): 726 s on 16 vCPUs (AMD EPYC)."]}